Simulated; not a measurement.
{"formula": "K2TlInBr6", "space_group": "R3", "property": "relaxed structure and formation energy", "method": {"name": "r²SCAN+rVV10", "program": "our DFT code"}, "notes": ["A learned potential took the relaxation's first steps, and DFT finished it. No distortion of lower symmetry was looked for, except any that an order of spins or orbitals brings, so the crystal may be unstable against one.", "The values with spin–orbit coupling rest on a further run, with no atom moved. All the others leave it out. In our tests on six compounds, our DFT code and VASP differed by 0.01 eV per atom on average in the coupling's effect on the formation energy.", "The hull is built from a list of measured and predicted phases of these elements, in the same method. Most of those were relaxed by a learned potential and then loosely by DFT, which in a few left the potential's cell as it was.", "Without spin–orbit coupling, which lowers free atoms of Tl, Pb, Bi and Po, the cohesive energy is too high.", "A label such as K1 counts that element's sites, in the structure's order.", "The formation energy is relative to bcc K, hcp Tl, fcc In and solid Br₂.", "Without spin–orbit coupling, the gap in r²SCAN+rVV10 of a halide of Tl or Pb is typically about 10% too narrow."], "values": {"formation_energy_eV_per_atom": -1.369, "energy_above_hull_meV_per_atom": 33, "cohesive_energy_eV_per_atom": 2.94, "band_gap_eV": 2.53, "gap_is_direct": false, "least_direct_gap_eV": 2.83, "density_g_per_cm3": 4.08, "volume_Å3_per_atom": 35.68, "magnetic_order": "none", "formation_energy_with_spin_orbit_eV_per_atom": -1.35, "band_gap_with_spin_orbit_eV": 2.46, "least_direct_gap_with_spin_orbit_eV": 2.76, "dimensions_of_bonding": 3, "is_polar": true, "nearest_neighbours_Å": {"In–Br": 2.68, "Tl–Br": 3.14, "K–Br": 3.24}, "neighbours": {"K1": "6 Br (3 at 3.24 and 3 at 3.44 Å)", "K2": "6 Br (3 at 3.27 and 3 at 3.38 Å)", "Tl": "6 Br (3 at 3.14 and 3 at 3.27 Å) [TlBr₆ octahedron, angles 85 to 100°]", "In": "6 Br (3 at 2.68 and 3 at 2.71 Å) [InBr₆ octahedron]", "Br1": "1 In at 2.68 Å, 1 Tl at 3.27 Å and 2 K at 3.27 and 3.44 Å", "Br2": "1 In at 2.71 Å, 1 Tl at 3.14 Å and 2 K at 3.24 and 3.38 Å"}, "lowest_mixture_of_other_formulas": [{"formula": "K3InBr6", "space_group": "P2_1/c", "share_of_atoms": 0.667, "formation_energy_eV_per_atom": -1.605, "structure_is_from": "Alexandria"}, {"formula": "Tl3InBr6", "space_group": "P4_2/m", "share_of_atoms": 0.333, "formation_energy_eV_per_atom": -0.996, "structure_is_by_analogy": true}], "energy_above_that_mixture_meV_per_atom": 33}, "structure": {"cell": {"a": 7.972, "c": 19.447}, "sites": [["K", "3a", 0, 0, 0], ["K", "3a", 0, 0, 0.486], ["Tl", "3a", 0, 0, 0.2109], ["In", "3a", 0, 0, 0.703], ["Br", "9b", 0.032, 0.4133, 0.4458], ["Br", "9b", 0.0778, 0.6968, 0.2863]], "relaxed_in": "r²SCAN+rVV10", "before_relaxation": {"source": "a calculated one from the Alexandria database", "space_group": "R3", "cell": {"a": 8.039, "c": 20.55}, "sites": [["K", "3a", 0, 0, 0], ["K", "3a", 0, 0, 0.4893], ["Tl", "3a", 0, 0, 0.2086], ["In", "3a", 0, 0, 0.6997], ["Br", "9b", 0.0304, 0.4112, 0.4391], ["Br", "9b", 0.0784, 0.6986, 0.2851]]}}, "notes_on_the_results": {"notes": ["Through its 6 Br, Tl shares corners with 6 In. Through its 6 Br, In shares corners with 6 Tl. That count leaves out K.", "Another structure of this formula, one from the Materials Project in space group Fm-3m, lies 63 meV per atom above the crystal.", "No moments survive from a start with parallel spins.", "The band gap is indirect, from the zone-boundary point k = (0, 0.5, 1) to the zone-boundary point k = (0.5, 0, 0.5). The least direct gap lies at the zone-boundary point k = (0.5, 0, 0.5). Here k is in the reciprocal axes of the conventional cell."], "on_the_method": {"known_error": "On compounds with a large volume per atom in our tests, it missed measured formation enthalpies by 0.06 eV per atom and volumes by 1.7% on average. Its competing phases and elements may have used any of our builds. Put on one zero, their energies agreed within 0.13 meV per atom in nine of ten, but about one magnetic run in fifty ended in another state."}}, "run_times": {"relaxation_and_ground_state": ["The learned potential PET-MAD, first guess at the structure, which DFT may not use (10 atoms): 15 s on 4 vCPUs (AMD EPYC).", "Our DFT code, r²SCAN+rVV10 single point, 2 runs (10 atoms): 9 s (16 k-points) and 23 s (3×3×3 k-mesh, spin-polarised) on 4 vCPUs (Intel Xeon).", "Our DFT code, r²SCAN+rVV10 relaxation (10 atoms, 3×3×3 k-mesh, 7 steps): 60 s on 4 vCPUs (Intel Xeon).", "Our DFT code, r²SCAN+rVV10 relaxation (10 atoms, 5×5×5 k-mesh, 2 steps): 12 s on 16 vCPUs (Intel Xeon).", "Our DFT code, r²SCAN+rVV10 single point with band energies, 2 runs (10 atoms, 3×3×3 k-mesh): 10 s (bands at 48 k-points) and 10 s (bands at 45 k-points) on 16 vCPUs (Intel Xeon).", "Our DFT code, r²SCAN+rVV10+SOC single point with band energies (10 atoms, 16 k-points, bands at 9 k-points): 16 s on 16 vCPUs (Intel Xeon).", "Together these used 20 vCPU-minutes."]}}